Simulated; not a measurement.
{"step": "TiCl3* → TiCl2* + Cl*", "covered_by": "Si*, 18 in the cell, or 13.2 a nm²", "face": "C54-TiSi₂(111)", "about": "Part of a network of reactions for the thermal atomic layer deposition of TiSi2 on itself. The slab was cut from the crystal at rev-vdW-DF2's lattice (a = 4.805, b = 8.267, c = 8.541 Å), and is 6.9 Å thick, with its lowest 42% of atoms held and Si outermost. In rev-vdW-DF2 it had the lowest surface energy of 26 endings of 9 low-index faces that aren't polar, each in its smallest cell, at chemical potentials midway between those of the film's equilibria with its two neighbouring solids. In rev-vdW-DF2's tests of this slab with Cl, CO and an adatom, a finer k-mesh than the energies' moved an energy of adsorption by up to 0.01 eV (1.1%), a wider cell (where the site was the same) by 0.006 eV (0.5%), and more held layers by 0.04 eV (3.5%), where the percentages are of those energies' mean size. The film is taken to be this form of the crystal, though it may grow in another, or be amorphous.", "method": "Plane-wave PAW DFT in our DFT code. rev-vdW-DF2 made the structures and vibrations, from starts that learned potentials proposed, and r²SCAN+rVV10, optB88-vdW and RPBE are single points on those structures. optB88-vdW is close kin to rev-vdW-DF2, so their agreement shows little. RPBE has no dispersion, so it binds large fragments too weakly, to the slab and to each other. A star marks what is adsorbed. Energies are electronic, with no zero-point energy unless they say so. PET-MAD ran with D3 dispersion. The slab is Ti24Si48, with its lowest 30 atoms held, in a cell of 1.36 nm² by 25 Å, with a dipole correction. Its k-mesh is 2×2 shifted for structures and 3×3 for energies, which are extrapolated from a Gaussian smearing of 0.2 eV. Each energy had a search for lower electronic states. rev-vdW-DF2's also tested for a magnet, and the other methods have spin only where it found one. In a bond or a structure the slab's atoms are marked (s) and the layer's (l), and z is from the slab's highest atom under the layer alone. Atoms count as bonded within 1.22 times the sum of their covalent radii plus 0.1 Å, and hollows of different stacking aren't told apart. Wavenumbers are with the slab held still, so by the reduced mass the stretch of a bond to one of its atoms is too low, by up to about half where that atom is much the lighter. The layer is held still too, so the stretch of a heavy atom's bond to one of its light atoms can be several times too low. The layer serves as the surface. Its atoms stay near their places in the lowest arrangement found in which all touch the slab, and none of the slab's moves by over about 1.8 Å. Each energy is taken against that layer alone. Whatever the equation names is added to the whole layer. Whether such a layer would form, or last at a process's temperature, isn't tested here. Each reactant and product is at its lowest found, in a cell of its own with the whole layer.", "the_layer_alone_in_rev-vdW-DF2": {"copies_by_their_bonds": {"Si to 4 Si and 2 Ti": 6, "Si to 2 Si and 1 Ti": 6, "Si to 3 Si and 1 Ti": 3, "Si to 1 Si": 3}, "contacts_of_bonding_length_between_copies": {"Si–Si": 27}, "it_rebuilds_the_face": "It moves atoms of the slab by up to about 1.1 Å."}, "search": "The learned potential PET-MAD began 18 scans and 40 guesses with the bonds half made, and refined the lowest. DFT tried 2 of its lowest paths, and a lower one may exist. Moves between sites are taken to be faster than the step.", "known_errors": ["Against 15 barriers of small molecules on Ru, Rh, Ir and NiAl, derived from measurements (three are those of functionals that match molecular beams, one of them RPBE), the mean absolute error was 0.41 eV (46% of the mean size) in rev-vdW-DF2, 0.50 (55%) in r²SCAN+rVV10, 0.35 (39%) in optB88-vdW and 0.16 (18%) in RPBE. On average rev-vdW-DF2 put the 7 from the gas 0.56 eV (77%) too low, the 5 splittings on the surface 0.29 eV (31%) too low and the 3 recombinations 0.28 eV (22%) too high. In rev-vdW-DF2, 29 differences between them of over 0.2 eV (0.87 on average) were 58% off, and 86% had the right sign. So rev-vdW-DF2 missed our pass mark (0.2 eV and 25%, with differences under 50% off and 85% right in sign). RPBE met it. Trends between faces are barely tested. No measured case had a halogen, a precursor or a large ligand, or was on Mo or a silicide.", "In all 26 whole reactions that were checked against tabulated enthalpies (of metal halides, carbonyls and RuO₄), all four methods put the way from the gaseous precursor to the film too far uphill, by a mean 1.6 to 1.9 eV a molecule (47% to 57% of the mean size). Their spread doesn't show this error, and how it's shared among the steps is unknown.", "That check is of clean faces. Among spectators only two values were checked, water's binding among O on Ru and CO's barrier to burning among O on Rh (with 0.44 of a layer, against the measured 0.5), and the mean absolute error was 0.18 eV (20% of the mean size) in rev-vdW-DF2, 0.33 (37%) in r²SCAN+rVV10, 0.18 (21%) in optB88-vdW and 0.27 (30%) in RPBE. These are too few for a pass.", "A lower arrangement may exist. A fragment that is no step's reactant has seldom had such a start.", "Of 161 random states and tops on covered faces, a search twice as long from another seed found one lower by over 0.1 eV for 29 (18%), by 1.12 eV at most, and only a higher one for 25. It found one for 1 of the 2 that had none.", "In 14 random cases with no spin in the narrower cells, VASP's r²SCAN+rVV10 gave the saddles' heights over their two ends within 0.008 eV of this program's on average (1.0% of their mean size), and 0.04 eV at worst."], "outcome": "The top is a saddle that was converged on DFT's forces, with a negative curvature along its mode. DFT relaxations from its two sides gave the structures before and after it. Those could stop at 0.05 eV/Å, so either may be a shelf and no true minimum.", "top_above_the_reactants_eV": {"covered": {"rev-vdW-DF2": 0.74, "r²SCAN+rVV10": 0.92, "optB88-vdW": 0.68, "RPBE": 1.19, "range": "0.51 eV, 58% of their mean size (0.24 eV without RPBE)"}, "clean": {"rev-vdW-DF2": 0.23, "r²SCAN+rVV10": 0.26, "optB88-vdW": 0.32, "RPBE": 0.42}}, "top_above_the_products_eV": {"covered": {"rev-vdW-DF2": 0.82, "r²SCAN+rVV10": 1.34, "optB88-vdW": 0.83, "RPBE": 1.23, "range": "0.52 eV, 49% of their mean size (0.52 eV without RPBE)"}}, "reaction_energy_eV": {"covered": {"rev-vdW-DF2": -0.09, "r²SCAN+rVV10": -0.41, "optB88-vdW": -0.15, "RPBE": -0.03, "range": "0.38 eV, 224% of their mean size (0.32 eV without RPBE)", "signs": "too near zero to tell"}}, "rise_of_the_top_from_the_clean_face_eV": {"rev-vdW-DF2": 0.29, "r²SCAN+rVV10": 0.32, "optB88-vdW": 0.15, "RPBE": 0.52, "range": "0.37 eV, 116% of their mean size (0.17 eV without RPBE)", "signs": "agree"}, "rates": {"about": "By transition-state theory, at kT/h over the highest in free energy of the top and the two sides, with no tunnelling, diffusion or count of equivalent paths. Where two fragments meet, a constant is per site, and is to be multiplied by both coverages. The adsorbate's atoms vibrate harmonically on a rigid slab, with imaginary modes and those under 50 cm⁻¹ raised to that, which understates the entropy of what is loosely bound. They leave out the layer's own vibrations and the entropy of its arrangements.", "°C": [200, 300, 400], "forward": {"rev-vdW-DF2_zero_point_change_to_the_top_eV": -0.01, "rev-vdW-DF2_prefactor_over_the_top_at_300_°C_per_s": "1.0e+12", "log10_rate_constant_per_s": {"rev-vdW-DF2": [4.3, 5.6, 6.6], "r²SCAN+rVV10": [2.3, 4.0, 5.2], "optB88-vdW": [4.9, 6.1, 7.0], "RPBE": [-0.6, 1.6, 3.2], "range": [5.5, 4.5, 3.8], "range_without_RPBE": [2.6, 2.1, 1.8]}}, "backward": {"rev-vdW-DF2_zero_point_change_to_the_top_eV": -0.01, "rev-vdW-DF2_prefactor_over_the_top_at_300_°C_per_s": "1.4e+12", "log10_rate_constant_per_s": {"rev-vdW-DF2": [3.5, 5.0, 6.1], "r²SCAN+rVV10": [-2.0, 0.5, 2.3], "optB88-vdW": [3.4, 5.0, 6.0], "RPBE": [-0.8, 1.4, 3.1], "range": [5.5, 4.5, 3.8], "range_without_RPBE": [5.5, 4.5, 3.8]}}}, "in_rev-vdW-DF2": {"apart": {"TiCl3*": "Ti to 3 Si", "TiCl2*": "Ti to 4 Si", "Cl*": "Cl to 1 Si"}, "along_the_path": {"before": {"eV_against_the_top_on_the_structures_mesh": -0.39, "parting_Ti1–Cl4_Å": 2.25, "bonded": "Ti to 3 Si"}, "top": {"eV_against_the_top_on_the_structures_mesh": 0.0, "parting_Ti1–Cl4_Å": 2.85, "bonded": "Ti to 4 Si; Cl to 1 Si"}, "after": {"eV_against_the_top_on_the_structures_mesh": -0.4, "parting_Ti1–Cl4_Å": 4.59, "bonded": "Ti to 5 Si; Cl to 1 Si"}}, "at_the_top": {"bonds_to_the_slab_Å": {"Ti1–Si(l)": [2.61, 2.65, 2.94], "Ti1–Si(s)": [2.93], "Cl4–Si(l)": [2.26]}, "own_bonds_Å": {"Ti1–Cl2": 2.26, "Ti1–Cl3": 2.24, "Ti1–Cl4": 2.85}, "bader_charge_e": -0.23, "bader_charges_e": {"Ti1": 1.57, "Cl2": -0.57, "Cl3": -0.54, "Cl4": -0.7}, "work_function_eV": {"the_layer_alone": 4.98, "with_it": 5.25}, "wavenumbers_cm-1": "35i 54 76 83 86 102 143 168 186 217 360 384", "structure_Å": "Ti1 0.00 0.00 2.24; Cl2 -1.84 -1.03 3.05; Cl3 1.45 -0.52 3.86; Cl4 1.34 2.48 2.69; Si(s) -0.29 1.59 -0.21; Si(l) 1.59 0.16 0.13; Si(l) -2.26 1.51 1.12; Si(l) 0.61 -2.22 1.01; Si(l) 3.03 1.96 1.28"}}, "notes": ["On the clean face, the saddle's mode hardly changes the reacting Ti–Cl distance, so it's mainly another motion, such as a turn, a slide or an approach to the slab."], "doubts": ["Some of these results are doubtful; see the notes after them."], "notes_on_the_results": {"doubts": ["Cl* moves distant atoms of the slab or the layer by up to 0.51 Å, so its energy may include a change of the face itself.", "In rev-vdW-DF2 1 of 2 starts of Cl* didn't stay as they were. The lowest of those moved an atom of the surface by 1.8 Å, 0.28 eV below the given state, which may be short-lived."]}, "run_times": ["a search for a fragment's layers with the learned potential PET-MAD (102 atoms): 2,171 s on 16 vCPUs (AMD EPYC).", "anneals by molecular dynamics, and relaxations with a learned potential, and not DFT (90 atoms): 84 s on one shared H100.", "relaxations with a learned potential, and not DFT (90 atoms): 1 s on one shared H100.", "rev-vdW-DF2 relaxation of a slab in our DFT code, 5 runs (90 atoms): 55 to 222 s each on 16 vCPUs (AMD EPYC, Intel Xeon).", "rev-vdW-DF2 single point on a slab in our DFT code, with a search for lower electronic states, 4 runs (90 to 94 atoms): 19 to 368 s each on 16 vCPUs (AMD EPYC, Intel Xeon).", "a search for a fragment's poses with the learned potential PET-MAD (94 atoms): 613 s on 16 vCPUs (AMD EPYC).", "a search for a step's saddles with the learned potential PET-MAD (94 atoms): 927 s on 16 vCPUs (AMD EPYC).", "rev-vdW-DF2 search for a saddle and its ends in our DFT code, with the learned potential PET-MAD choosing the steps (94 atoms): 968 s on 16 vCPUs (Intel Xeon).", "r²SCAN+rVV10 single point on a slab in our DFT code, with a search for lower electronic states, 2 runs (90 to 94 atoms): 94 to 379 s each on 16 vCPUs (AMD EPYC, Intel Xeon).", "optB88-vdW single point on a slab in our DFT code, with a search for lower electronic states, 2 runs (90 to 94 atoms): 57 to 87 s each on 16 vCPUs (AMD EPYC, Intel Xeon).", "RPBE single point on a slab in our DFT code, with a search for lower electronic states, 2 runs (90 to 94 atoms): 36 to 45 s each on 16 vCPUs (AMD EPYC, Intel Xeon).", "rev-vdW-DF2 force constants of an adsorbate by finite differences in our DFT code (94 atoms): 326 s on 16 vCPUs (AMD EPYC)."]}